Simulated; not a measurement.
{"formula": "FeIn2Te3Se", "space_group": "P1", "property": "band gap", "method": {"name": "HSE06, without phonons or spin–orbit coupling, but for the values that name the coupling", "program": "dft", "known_error": "In our tests on 44 magnetic insulators of 3d metals, HSE06 missed the measured gap, mostly an edge of absorption, by 0.7 eV on average, and was usually too wide."}, "notes": ["Whether the gap is direct is judged in the zone of the magnetic cell, which is twice as large as the crystal's primitive cell and folds its bands.", "HSE06 can open a false gap in a magnetic chalcogenide, pnictide or intermetallic compound of V, Cr, Fe, Co or Ni that is really a metal, or make a real gap far too wide: in one of our tests three times the measured one.", "That is with the moments along c, and is only an estimate, since a magnet's band edges may be other states in the two methods.", "The remaining notes are on the crystal's structure and ground state.", "r²SCAN+rVV10 can choose the wrong magnetic order, or give one to a crystal that really has none."], "values": {"band_gap_eV": 1.74, "gap_type": "indirect", "least_direct_gap_eV": 1.87, "band_gap_with_spin_orbit_eV": 1.72}, "structure": {"cell": {"a": 6.067, "b": 6.12, "c": 7.366, "alpha": 65.58, "beta": 65.7, "gamma": 89.4}, "sites": [["Fe", "1a", 0, 0, 0], ["In", "1a", 0.5169, 0.4737, 0.0131], ["In", "1a", 0.7634, 0.2353, 0.5243], ["Te", "1a", 0.1381, 0.0617, 0.2735], ["Te", "1a", 0.3569, 0.8518, 0.7466], ["Te", "1a", 0.6141, 0.6401, 0.2778], ["Se", "1a", 0.9127, 0.3695, 0.7579]], "relaxed_in": "r²SCAN+rVV10", "starting_structure": "a calculated one from the Open Quantum Materials Database"}, "ground_state": {"method": "r²SCAN+rVV10", "program": "dft", "energy_above_hull_meV_per_atom": 51, "band_gap_eV": 0.51, "band_gap_with_spin_orbit_eV": 0.49, "magnetic_order": "antiferromagnetic"}, "notes_on_the_results": {"notes": ["The gap with spin–orbit coupling is HSE06's, less the 0.02 eV that the coupling takes from the gap in r²SCAN+rVV10 on this structure."]}, "run_times": {"this_property": ["HSE06 single point with band energies (14 atoms, 18 k-points, bands at 8 k-points, spin-polarised): 1.8 min on 16 vCPUs (AMD EPYC)."]}}